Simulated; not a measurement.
{"property": "energy of a planar fault", "host": "Hf", "host_structure": "hcp", "fault": "I1 stacking fault on (0 0 0 1)", "series": ["The I1 stacking fault on (0 0 0 1) in hcp crystals", "Planar faults in hcp Hf"], "definition": "The energy is the excess over the perfect crystal, for each unit of the fault's area.", "method": "r²SCAN, with plane waves and PAW, in a periodic cell of 11 atoms with no vacuum, and one fault in its 28 Å. The stacking defines the structure, so none was searched for. The atoms and the cell relaxed along the normal, keeping the threefold symmetry. The plane waves faded out smoothly about a cutoff of 330 eV, with Gaussian smearing of 0.2 eV, and energies are taken to zero width. It was relaxed on 19×19×3 (generalised) k-points, and its energy is on 35×35×4 (generalised). The DFT code's search for lower electronic states ran on each final structure, and included magnetic ones. PBEsol, RPBE and LDA repeated it as single points on r²SCAN's structures, at 300, 300 and 300 eV. The structures were scaled by 0.989 for PBEsol, 1.012 for RPBE and 0.977 for LDA, which brings the pure host to that functional's own volume. There is no spin–orbit coupling, and no vibration or temperature. Neighbours are listed out to 3.81 Å, or to 1.22 times the nearest one's distance if that is more.", "known_errors": "Against measured intrinsic faults in eight fcc metals, three of them from compilations, the median error was 7% (11 mJ/m²) in r²SCAN, 9% in PBEsol and 21% in RPBE. Other stackings weren't checked, nor any hcp metal but Co. Cells half as long again moved 14 faults' energies by 1.2 mJ/m² (0.5%) on average, and at most by 9 (2.5%). A metal's expansion is an estimate, corrected by the finer mesh's stress and a guessed stiffness, and can differ by 0.05 Å from its relaxed structure's.", "fault_energy_mJ_per_m2": {"r2SCAN": 201, "PBEsol": 190, "RPBE": 169, "LDA": 202}, "agreement": "The methods agree on the sign. They span 33, or 17% of their mean size.", "at_the_fault_r2SCAN": {"energy_for_each_cell_of_the_plane_meV": 111.1, "area_of_that_cell_ang2": 8.86, "on_the_coarser_mesh_mJ_per_m2": 201, "expansion_along_the_normal_ang": 0.06, "before_relaxing_mJ_per_m2": 206, "layers_by_cubic_or_hexagonal_stacking": "hhhhhchhhhh", "nearest_inequivalent_atoms": [{"element": "Hf", "height_ang": -5.08, "stacking": "hexagonal", "neighbours_ang": "3 Hf at 3.118, 3 Hf at 3.142, 6 Hf at 3.199"}, {"element": "Hf", "height_ang": -2.54, "stacking": "hexagonal", "neighbours_ang": "6 Hf at 3.141, 6 Hf at 3.199"}, {"element": "Hf", "height_ang": 0.0, "stacking": "cubic", "neighbours_ang": "6 Hf at 3.140, 6 Hf at 3.199"}]}, "perfect_crystal_r2SCAN": {"space_group": "P6_3/mmc (194)", "unstrained_cell_to_which_the_indices_refer": {"a_ang": 3.198, "b_ang": 3.198, "c_ang": 5.047, "alpha": 90.0, "beta": 90.0, "gamma": 120.0}, "bulk_modulus_at_fixed_shape_and_sites_GPa": 110, "atoms": [{"element": "Hf", "neighbours_ang": "6 Hf at 3.127, 6 Hf at 3.199"}]}, "structure_r2SCAN": {"space_group": "R-3m (166)", "cell_ang": [[3.199, 0.0, 0.0], [1.599, 2.77, 0.0], [-1.599, 0.923, 27.816]], "atoms_ang": ["Hf 0.000 0.000 -0.028", "Hf 1.599 0.923 2.493", "Hf 1.599 2.770 5.024", "Hf 1.599 0.923 7.536", "Hf 1.599 2.770 10.078", "Hf 1.599 0.923 12.618", "Hf 0.000 1.847 15.157", "Hf 1.599 0.923 17.699", "Hf 0.000 1.847 20.212", "Hf 1.599 0.923 22.742", "Hf 0.000 1.847 25.263"]}, "run_times": ["r²SCAN relaxation of the perfect crystal, in the DFT code (2 atoms): 20 s on 8 vCPUs (AMD EPYC).", "r²SCAN relaxation of a fault, with single points of it and of the perfect crystal, in the DFT code (11 atoms): 501 s on 16 vCPUs (AMD EPYC 9755).", "PBEsol search for the perfect crystal's volume, in the DFT code (2 atoms): 12 s on 8 vCPUs (Intel Xeon).", "PBEsol single points on r²SCAN's structures, in the DFT code (11 atoms): 146 s on 16 vCPUs (Intel Xeon 6975P-C).", "RPBE search for the perfect crystal's volume, in the DFT code (2 atoms): 15 s on 8 vCPUs (Intel Xeon).", "RPBE single points on r²SCAN's structures, in the DFT code (11 atoms): 174 s on 16 vCPUs (AMD EPYC 9755).", "LDA search for the perfect crystal's volume, in the DFT code (2 atoms): 11 s on 8 vCPUs (Intel Xeon).", "LDA single points on r²SCAN's structures, in the DFT code (11 atoms): 176 s on 16 vCPUs (Intel Xeon Platinum 8488C)."]}